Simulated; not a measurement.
{"formula": "Rh8Zn", "space_group": "I4/mmm", "property": "relaxed structure and formation energy", "method": {"name": "r²SCAN", "program": "dft", "known_error": "On alloys and other crystals with few anions or none in our tests, it missed measured formation enthalpies by 0.05 eV per atom and volumes by 1.5% on average. Its competing phases and elements may have used any of our builds. Put on one zero, their energies agreed within 0.13 meV per atom in nine of ten, but about one magnetic run in fifty ended in another state."}, "notes": ["A learned potential took the relaxation's first steps, and DFT finished it. No distortion of lower symmetry was looked for, except any that an order of spins or orbitals brings, so the crystal may be unstable against one.", "The hull is built from a list of measured and predicted phases of these elements, in the same method. Most of those were relaxed by a learned potential and then loosely by DFT, which in a few left the potential's cell as it was.", "In our tests the cohesive energies of 22 transition metals missed by 0.4 eV per atom on average, and a compound carries its elements' errors in proportion.", "The states at the Fermi level are averaged over about 0.1 eV.", "A label such as Rh1 counts that element's sites, in the structure's order.", "The formation energy is relative to fcc Rh and hcp Zn.", "Our list of phases has no other structure of this formula, so none was compared.", "The calculation leaves out spin–orbit coupling, which is strong on Rh, and can change or remove the moments, and with them the order and any gap."], "caution": "Some of these results are doubtful; see the notes after them.", "structure": {"cell": {"a": 8.076, "c": 3.802}, "sites": [["Rh", "8h", 0.3324, 0.3324, 0], ["Rh", "8i", 0.334, 0, 0], ["Zn", "2a", 0, 0, 0]], "relaxed_in": "r²SCAN", "before_relaxation": {"source": "a calculated one from the Open Quantum Materials Database", "space_group": "I4/mmm", "cell": {"a": 8.139, "c": 3.846}, "sites": [["Rh", "8h", 0.3311, 0.3311, 0], ["Rh", "8i", 0.3332, 0, 0], ["Zn", "2a", 0, 0, 0]]}}, "values": {"formation_energy_eV_per_atom": -0.039, "energy_above_hull_meV_per_atom": 58, "cohesive_energy_eV_per_atom": 5.04, "band_gap_eV": 0.0, "states_at_fermi_level_per_eV_per_atom": 1.25, "unenhanced_sommerfeld_coefficient_mJ_per_K2_per_mol_of_atoms": 2.94, "density_g_per_cm3": 11.9, "volume_Å3_per_atom": 13.77, "magnetic_order": "ferromagnetic", "kind_of_order_is_decided_in_this_method": true, "net_moment_μB_per_formula_unit": 3.58, "dimensions_of_bonding": 3, "is_polar": false, "nearest_neighbours_Å": {"Rh–Rh": 2.68, "Rh–Zn": 2.7}, "neighbours": {"Rh1": "10 Rh (4 at 2.68, 4 at 2.69 and 2 at 2.71 Å) and 2 Zn at 2.70 Å [cuboctahedron]", "Rh2": "11 Rh (7 at 2.68 and 4 at 2.69 Å) and 1 Zn at 2.70 Å [cuboctahedron]", "Zn": "12 Rh at 2.70 Å [cuboctahedron]"}, "shortest_distances_of_other_pairs_Å": {"Zn–Zn": 3.8}, "lowest_mixture_of_other_formulas": [{"formula": "Rh", "share_of_atoms": 0.778}, {"formula": "RhZn", "space_group": "Pm-3m", "share_of_atoms": 0.222, "formation_energy_eV_per_atom": -0.436, "structure_is_from": "the Materials Project"}], "energy_above_that_mixture_meV_per_atom": 58}, "notes_on_the_results": {"notes": ["DFT often gives a metal weak moments that the real one lacks, so this one's may not be real."]}, "run_times": {"relaxation_and_ground_state": ["The learned potential PET-MAD, first guess at the structure, which DFT may not use (9 atoms): 11 s on 4 vCPUs (AMD EPYC).", "r²SCAN single point, 5 runs (9 atoms): from 9 s (81 k-points, spin-polarised) to 34 s (648 k-points, spin-polarised) on 4 vCPUs (AMD EPYC), summing to 82 s.", "r²SCAN single point, 4 runs (18 atoms, 180 k-points, spin-polarised, light settings): 9 to 10 s each on 16 vCPUs (AMD EPYC), summing to 38 s.", "r²SCAN relaxation, 2 runs (9 atoms, 320 k-points, spin-polarised, 4 steps): 10 to 11 s each on 16 vCPUs (AMD EPYC).", "r²SCAN relaxation (9 atoms, 320 k-points, 5 steps): 12 s on 4 vCPUs (AMD EPYC).", "r²SCAN single point, 2 runs (9 atoms, 360 k-points, spin-polarised, light settings): 39 s to 3.5 min each on 4 vCPUs (AMD EPYC).", "r²SCAN single point, 2 runs (9 atoms, 360 k-points, spin-polarised, light settings): 43 to 61 s each on 16 vCPUs (AMD EPYC).", "r²SCAN single point with band energies (9 atoms, 648 k-points, bands at 159 k-points, spin-polarised): 20 s on 16 vCPUs (AMD EPYC).", "Together these used 72 vCPU-minutes."]}}